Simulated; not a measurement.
{"formula": "Sr8RhCu2", "space_group": "C2/m", "property": "electric field gradients and quadrupole couplings", "method": {"name": "r²SCAN+rVV10", "program": "dft", "known_error": "These runs use the DFT code's usual PAW data, as the ground state did."}, "notes": ["The gradients are for atoms at rest. Vzz is the tensor's principal value of largest size. A coupling is the size of eQVzz/h, for the isotope's tabulated quadrupole moment Q (Stone, IAEA, INDC(NDS)-0833, 2021). A site's number counts its element's sites in the structure's order.", "The gradients are those of the magnetic state, whose order, uneven filling of the orbitals or slight distortion can give a site a gradient or an asymmetry that the structure's symmetry forbids. Where it makes a site's atoms differ, the largest is given. An NQR line leaves out the hyperfine field of that order, which would split it.", "The remaining notes are on the crystal's structure and ground state.", "r²SCAN+rVV10 can give a metal moments that are too large, or that the real one lacks, and can choose the wrong order."], "caution": "Some of these results are doubtful; see the notes after them.", "structure": {"cell": {"a": 14.258, "b": 8.083, "c": 8.006, "beta": 89.95}, "sites": [["Sr", "4i", 0.1963, 0, 0.8838], ["Sr", "4i", 0.2858, 0, 0.3959], ["Sr", "8j", 0.0396, 0.2467, 0.2493], ["Rh", "2a", 0, 0, 0], ["Cu", "4i", 0.0812, 0, 0.5445]], "relaxed_in": "r²SCAN+rVV10", "starting_structure": "a calculated one from the Alexandria database"}, "values": {"sites": {"Sr1": {"Vzz_1e21_V_per_m2": -2.34, "asymmetry": 0.94, "isotope": "87Sr", "quadrupole_coupling_size_MHz": 17.2, "highest_NQR_line_MHz": 2.66}, "Sr2": {"Vzz_1e21_V_per_m2": 2.59, "asymmetry": 0.72, "isotope": "87Sr", "quadrupole_coupling_size_MHz": 19.1, "highest_NQR_line_MHz": 3.05}, "Sr3": {"Vzz_1e21_V_per_m2": 2.78, "asymmetry": 0.36, "isotope": "87Sr", "quadrupole_coupling_size_MHz": 20.5, "highest_NQR_line_MHz": 3.39}, "Rh": {"Vzz_1e21_V_per_m2": -1.6, "asymmetry": 0.72}, "Cu": {"Vzz_1e21_V_per_m2": 2.55, "asymmetry": 0.87, "Vzz_axis": "at 90° to its shortest bond (to Cu)", "isotope": "63Cu", "quadrupole_coupling_size_MHz": 13.6, "highest_NQR_line_MHz": 7.59}}}, "ground_state": {"method": "r²SCAN+rVV10", "program": "dft", "energy_above_hull_meV_per_atom": 85, "magnetic_order": "ferromagnetic", "kind_of_order_is_decided_in_this_method": false}, "notes_on_the_results": {"notes": ["At Sr1, Sr2, Sr3 and Rh, a coarser mesh of k-points may change the gradient by up to a quarter, or by 0.04 × 10²¹ V/m² where it is small.", "Where the asymmetry is near 1, Vzz's sign and axis say little.", "The remaining notes are on the crystal's structure and ground state.", "The magnetic order is undecided, since no order with opposed spins was tried."]}, "run_times": {"this_property": ["r²SCAN+rVV10 single point with electric field gradients (11 atoms, 432 k-points, spin-polarised): 4.4 min on 16 vCPUs (Intel Xeon).", "r²SCAN+rVV10 single point with electric field gradients on a coarser k-mesh as a check (11 atoms, 200 k-points, spin-polarised): 9.0 min on 4 vCPUs (Intel Xeon).", "Together these used 1.8 vCPU-hours."]}}